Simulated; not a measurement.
{"fragment": "CH3N(C)CH2CH2N(C)CH2", "formula": "C6H9N2", "face": "CoAl(110)", "about": "Part of a network of reactions for the thermal atomic layer deposition of CoAl on itself. The slab was cut from the crystal at rev-vdW-DF2's lattice (a = 2.839 Å), and is 6.2 Å thick, with its lowest 50% of atoms held and Al and Co outermost. It's the face that NiAl and RhAl have lowest in rev-vdW-DF2, and its surface energy is 5% above that of CoAl's own lowest, (210), at the middle of the film's range of chemical potentials. In rev-vdW-DF2's tests of this slab with Cl, CO and an adatom, a finer k-mesh than the energies' moved an energy of adsorption by up to 0.02 eV (0.8%), a wider cell (where the site was the same) by 0.006 eV (0.3%), and more held layers by 0.04 eV (1.9%), where the percentages are of those energies' mean size. The clean slab has no moment in rev-vdW-DF2, but r²SCAN+rVV10 has a magnetic state that is 41 meV an atom lower, which isn't used.", "method": "Plane-wave PAW DFT. rev-vdW-DF2 made the structures and vibrations, from starts that learned potentials proposed, and r²SCAN+rVV10, optB88-vdW and RPBE are single points on those structures. optB88-vdW is close kin to rev-vdW-DF2, so their agreement shows little, and RPBE has no dispersion, so it binds large fragments too weakly. A star marks what is adsorbed. Each fragment is alone in its cell on a clean face, where a film that grows is crowded and rough. Energies are electronic, with no zero-point energy unless they say so. The slab is Al32Co32, with its lowest 32 atoms held, in a cell of 0.91 nm² by 22.5 Å, with a dipole correction. Its k-mesh is 2×2 shifted for structures and 3×3 shifted for energies, which are extrapolated from a Gaussian smearing of 0.2 eV. Each energy had a search for lower electronic states. rev-vdW-DF2's also tested for a magnet, and the other methods have spin only where it found one. Free molecules and solids were relaxed in rev-vdW-DF2 too, in cells and meshes of their own, and each method has one cutoff for them and the slab. Atoms count as bonded within 1.22 times the sum of their covalent radii plus 0.1 Å, and hollows of different stacking aren't told apart. Wavenumbers are with the slab held still, so by the reduced mass the stretch of a bond to one of its atoms is too low, by up to about half where that atom is much the lighter.", "search": "The learned potential PET-MAD relaxed 112 starts, which were made by docking it at random sites. It then tried 96 changes to the lowest. Another learned potential relaxed 144 more starts. DFT relaxed 4 of the proposed structures.", "known_errors": ["Against 9 binding energies of H, O and small molecules on Ru, Rh and Ir, derived from measurements, the mean absolute error was 0.33 eV (29% of the mean size) in rev-vdW-DF2, 0.49 (43%) in r²SCAN+rVV10, 0.33 (29%) in optB88-vdW and 0.29 (25%) in RPBE. In rev-vdW-DF2, all of them were too strong. RPBE's error is mostly that of NH₃ and two alkanes, which it binds too weakly or not at all. In rev-vdW-DF2, 7 differences between them of over 0.2 eV (0.61 on average) were 25% off, and 100% had the right sign. So rev-vdW-DF2 missed our pass mark (0.2 eV and 25%, with differences under 50% off and 85% right in sign). Trends between faces are barely tested. No measured case had a halogen, a precursor or a large ligand, or was on Mo or a compound.", "A random 75 early fragments were searched again, about three times as hard and from another seed. In rev-vdW-DF2 that found a state over 0.1 eV lower (3% of a mean formation energy) in 6 of them, by at most 0.8 eV. The larger ones among them had had about 50 to 65 starts on PET-MAD, where later ones have 112."], "first_starts_that_became_something_else_on_PET-MAD": {"cyclo[CCN(CH2)CH2CH2N(CH3)]*": 12, "cyclo[CCH2N(CH2CH2N(C)(CH3))]*": 7, "CH3N(C)CH2CH2NC* + CH2*": 1, "cyclo[CCH2N(C)CH2CH2N(CH3)]*": 1, "others": 1}, "formation_energy_eV": {"reaction": "6 CH4(g) + 2 NH3(g) → CH3N(C)CH2CH2N(C)CH2* + 10.5 H2(g)", "rev-vdW-DF2": 6.13, "r²SCAN+rVV10": 6.85, "optB88-vdW": 6.21, "RPBE": 8.89, "range": "2.76 eV, 39% of their mean size (0.72 eV without RPBE)", "signs": "agree"}, "in_rev-vdW-DF2": {"bonded": "C to 2 Al and 2 Co; C to 1 Co; C to 1 Al and 2 Co", "bonds_to_the_slab_Å": {"C1–Co(s)": [1.85, 1.91], "C1–Al(s)": [2.23, 2.23], "C3–Co(s)": [2.05], "C13–Co(s)": [1.83, 1.85], "C13–Al(s)": [2.44]}, "own_bonds_Å": {"C1–N2": 1.35, "N2–C3": 1.46, "N2–C6": 1.45, "C6–C9": 1.54, "C9–N12": 1.48, "N12–C13": 1.34, "N12–C14": 1.47}, "bader_charge_e": -1.59, "bader_charges_e": {"C1": -0.51, "N2": -1.11, "C3": 0.12, "C6": 0.35, "C9": 0.33, "N12": -1.11, "C13": -0.14, "C14": 0.32}, "work_function_eV": {"clean": 5.0, "with_it": 3.42}, "d_band_centre_of_the_bonded_atoms_when_clean_eV": -0.72, "largest_move_of_a_slab_atom_Å": 0.34, "wavenumbers_cm-1": "49 73 108 131 162 173 199 243 275 347 361 408 440 462 479 506 633 652 714 804 807 927 988 1014 1021 1066 1089 1099 1126 1151 1233 1261 1293 1309 1357 1369 1402 1408 1427 1436 1465 1473 2886 2906 2908 2911 2962 2973 2979 3001 3040", "poses_and_their_eV_above_it_on_the_structures_mesh": [["C to 2 Al and 2 Co; C to 1 Co; C to 1 Al and 2 Co", 0.0], ["C to 1 Al and 2 Co (×2); C to 1 Co", 0.01], ["C to 1 Al and 2 Co (×2); N to 1 Al; C to 1 Al and 1 Co", 0.17]], "structure_Å": "C1 0.00 0.00 0.88; N2 -0.16 -0.34 2.18; C3 -0.97 -1.56 2.10; H4 -0.44 -2.43 2.53; H5 -1.94 -1.43 2.59; C6 0.53 0.24 3.32; H7 1.58 -0.09 3.35; H8 0.03 -0.15 4.22; C9 0.46 1.78 3.34; H10 -0.53 2.10 2.98; H11 0.55 2.10 4.39; N12 1.51 2.50 2.60; C13 1.61 2.44 1.26; C14 2.23 3.53 3.36; H15 1.54 4.34 3.66; H16 3.01 3.95 2.71; H17 2.68 3.08 4.25; Al(s) -1.67 1.11 -0.08; Al(s) 1.60 -1.19 -0.09; Co(s) 0.92 1.33 -0.02; Co(s) -1.00 -1.39 0.05; Al(s) -0.13 3.53 -0.05; Co(s) 2.40 3.39 -0.11"}, "run_times": ["a search for a fragment's poses with the learned potential PET-MAD (81 atoms): 684 s on 16 vCPUs (AMD EPYC).", "relaxations with a learned potential, and not DFT (81 atoms): 39 s on one shared H100.", "rev-vdW-DF2 relaxation of a slab, 5 runs (64 to 81 atoms): 17 to 388 s each on 16 vCPUs (AMD EPYC, Intel Xeon).", "rev-vdW-DF2 single point on a slab, with a search for lower electronic states, 4 runs (64 to 81 atoms): 11 to 777 s each on 16 vCPUs (AMD EPYC, Intel Xeon).", "r²SCAN+rVV10 single point on a slab, with a search for lower electronic states, 2 runs (64 to 81 atoms): 62 to 87 s each on 16 vCPUs (AMD EPYC).", "optB88-vdW single point on a slab, with a search for lower electronic states, 2 runs (64 to 81 atoms): 23 to 30 s each on 16 vCPUs (AMD EPYC).", "RPBE single point on a slab, with a search for lower electronic states, 2 runs (64 to 81 atoms): 15 to 18 s each on 16 vCPUs (AMD EPYC).", "rev-vdW-DF2 force constants of an adsorbate by finite differences in the DFT code, 3 runs (81 atoms): 307 to 1,270 s each on 16 vCPUs (AMD EPYC, Intel Xeon)."]}